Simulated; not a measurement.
{"material": "amorphous SiO₂/largely crystalline HfO₂ with an oxide layer of 75% Ga and 25% W", "family": "dipole layers between amorphous silica and largely crystalline hafnia", "design": {"dopant": "W", "codopant": "Ga", "share": 75}, "added_cations_1e14_per_cm2": {"Ga": 5.44, "W": 1.81}, "method": "Learned potentials made this structure. NEP89 quenched the two films, and PET-MAD relaxed them, and then, with every mass set to 25 u, melted the middle of the stack at 5000 K, held it at 3200 K for 4.5 ps, cooled it to 1400 K in 9 ps and then to 100 K, and relaxed it. r²SCAN at 500 eV (PAW, Γ point, dipole correction) then relaxed it for up to 12 steps, towards 0.12 eV/Å. Atoms tagged 0 stayed where the potentials put them, and those tagged 2 moved as one body. The undoped stacks' and crystalline oxides' values were calculated beforehand in the DFT code, with the same PAW files. A threshold shift is the vacuum step of a blank, which is the same stack with a layer of HfO₂, less this stack's.", "check_against_measurements": "This method missed its check: for six elements, differences between mean shifts were 0.32 V off, where 0.25 was allowed and predicting no change gives 0.44. That supports a large change's direction, and not its size. The other quantities are unchecked. No measured shift was compared for Ga. No measured shift was compared for W.", "limits": "There is no silicon channel, gate metal or fixed charge, and the layer was put at the interface by hand. The potentials have no explicit long-range electrostatics. PET-MAD's energies favour large dipoles more than r²SCAN's do, so it probably exaggerates differences between layers. The slab's free faces can set its gap. The melt's height is fixed by an assumed volume for each oxide, which the added thickness mostly repeats.", "note": "This is one small glass. Its step scatters from glass to glass by 0.6 to 1.2 V, depending on the layer, so only the mean of many is a prediction. A state's shares are as the DFT code divides it among the atoms, and another division would give other shares.", "zero_of_the_shifts": "The blank only adds HfO₂ to HfO₂, which should shift nothing, yet its vacuum step lies 0.26 ± 0.05 V from that of the stack with no layer, for an unknown cause. So the zero of these shifts is unsure by about that much, and those from the blank were mostly more negative than the measured ones.", "threshold_shift_of_all_cells_V": {"mean": 0.185, "standard_error": 0.071, "cells": 127, "mean_from_the_stack_with_no_layer": 0.453}, "r2SCAN": {"vacuum_step_hafnia_less_silica_eV": -1.806, "slab_gap_eV": 3.002, "highest_filled_state_shares": {"Si": 0.0, "O": 0.94, "Hf": 0.03, "Ga": 0.03, "W": 0.0}, "lowest_empty_state_shares": {"Si": 0.0, "O": 0.39, "Hf": 0.05, "Ga": 0.0, "W": 0.56}, "threshold_shift_V": -0.216, "largest_force_left_eV_per_angstrom": 1.506, "dopants": {"Ga": {"effective_coordination_number": 4.18, "oxygen_bond_angstrom": 1.863, "share_of_its_oxygens_on_Si": 0.52, "share_of_its_oxygens_on_Hf": 0.65}, "W": {"effective_coordination_number": 4.72, "oxygen_bond_angstrom": 1.862, "share_of_its_oxygens_on_Si": 0.1, "share_of_its_oxygens_on_Hf": 0.8}}, "Si_O_Si_bridges": 40, "oxygens_on_one_Si": 16, "O_O_bonds": 0}, "structure_from_the_learned_potentials": {"cell_angstrom": [10.5, 10.5, 29.0], "elements": "Si O Si O Si O Si Si O O O Si O Si O O O Si O O O O Si O Si O O O O Si O O O O O O Si Si Si Si Si O O O O O Si O O O O O O O O O Si O O O Si Si O O O Si O Si O O Si Si O O Hf Hf O O Hf O Hf O O O O Hf Hf O Hf O Hf O O Hf O O O O O Hf O Hf O O O O Hf O O O O Hf O O Hf O O Hf Hf O O Hf O Hf Hf O Hf O O O Hf O O O Hf O O O O O O Hf Hf O O Ga O Ga O Ga O O W O Ga W O O O O O Ga O O Ga O O", "tags": "01010000111111011111110110011001001011101000011110000010000101001101001012122112212112211222111221112121111122121111221112221212122122122212122211111111111111111111111", "positions_angstrom": [[3.743, 9.258, 7.366], [5.546, 4.441, 10.319], [0.996, 9.025, 6.524], [4.705, 2.354, 11.34], [5.669, 6.847, 7.532], [3.729, 0.395, 7.58], [1.188, 6.043, 6.205], [9.689, 3.949, 5.974], [7.928, 8.281, 10.538], [5.085, 9.554, 11.272], [9.264, 3.858, 12.689], [8.723, 1.324, 9.383], [1.057, 7.878, 10.584], [1.58, 4.201, 10.896], [6.398, 7.084, 8.957], [1.819, 5.2, 12.107], [5.809, 1.984, 13.812], [2.244, 8.656, 14.229], [0.338, 4.744, 10.012], [8.988, 0.127, 10.408], [4.56, 5.926, 12.188], [3.673, 3.345, 13.634], [3.985, 4.706, 6.326], [7.654, 10.224, 12.677], [4.406, 2.079, 12.899], [5.349, 4.508, 5.401], [6.988, 3.467, 7.234], [8.9, 2.679, 10.285], [3.577, 0.714, 12.812], [10.188, 5.199, 8.639], [9.614, 4.097, 7.601], [9.63, 1.427, 12.555], [8.946, 6.193, 8.924], [3.477, 3.138, 6.565], [2.868, 8.254, 15.685], [4.702, 2.614, 8.647], [5.915, 5.231, 11.691], [0.347, 7.887, 12.083], [4.437, 3.309, 10.06], [4.295, 1.884, 7.262], [9.814, 2.756, 11.621], [2.595, 9.152, 6.217], [4.532, 5.652, 7.577], [8.241, 4.316, 5.268], [0.747, 9.041, 8.135], [2.914, 3.863, 10.053], [6.486, 7.63, 14.602], [9.73, 6.748, 12.147], [10.2, 9.358, 12.331], [8.18, 1.117, 6.23], [0.695, 7.567, 5.858], [9.844, 1.242, 8.24], [0.072, 10.287, 6.036], [0.232, 5.026, 5.388], [2.437, 9.962, 10.685], [2.716, 5.594, 5.801], [6.854, 4.629, 6.083], [5.634, 1.477, 6.45], [7.288, 1.22, 8.641], [6.582, 4.601, 13.088], [9.772, 1.103, 6.588], [9.119, 10.475, 12.009], [5.046, 8.304, 7.029], [3.22, 8.6, 8.759], [7.362, 5.841, 11.121], [7.746, 6.851, 9.836], [6.85, 6.189, 6.593], [1.8, 8.899, 9.523], [0.929, 5.877, 7.816], [10.278, 2.436, 5.79], [3.621, 9.879, 11.85], [7.044, 1.832, 7.145], [5.226, 6.799, 15.07], [2.927, 2.926, 21.719], [5.458, 1.342, 18.143], [1.679, 6.418, 23.305], [5.782, 4.672, 23.729], [1.076, 2.991, 14.748], [9.645, 3.075, 14.616], [0.532, 4.669, 23.732], [1.679, 2.92, 23.305], [4.162, 1.088, 20.024], [8.177, 2.919, 21.72], [6.898, 0.953, 19.471], [0.909, 2.799, 11.396], [9.59, 8.168, 22.201], [6.929, 2.92, 23.306], [6.562, 3.034, 18.11], [2.855, 2.776, 19.698], [0.534, 8.169, 23.726], [4.341, 8.172, 22.201], [5.456, 9.922, 21.916], [3.501, 1.376, 15.667], [2.716, 3.385, 15.792], [3.98, 4.707, 19.977], [0.534, 1.17, 23.728], [8.176, 6.423, 21.719], [9.363, 1.276, 20.132], [1.426, 1.596, 16.922], [7.052, 0.547, 14.768], [2.975, 4.674, 23.677], [7.962, 6.484, 19.463], [0.205, 6.417, 21.916], [6.905, 8.172, 19.26], [1.618, 10.081, 14.832], [9.391, 5.91, 17.774], [8.102, 9.702, 19.592], [3.675, 8.165, 19.981], [0.207, 2.92, 21.915], [2.925, 9.92, 21.718], [2.784, 5.397, 14.992], [9.592, 4.668, 22.202], [1.618, 1.102, 19.685], [4.843, 4.105, 16.048], [10.442, 1.131, 18.424], [9.308, 8.077, 20.11], [8.226, 1.174, 23.677], [1.678, 9.919, 23.302], [5.405, 4.694, 18.188], [6.238, 0.883, 16.466], [3.9, 10.365, 17.719], [9.592, 1.171, 22.202], [5.783, 1.17, 23.731], [6.927, 6.421, 23.304], [8.019, 2.976, 19.558], [2.976, 8.17, 23.676], [2.896, 9.975, 19.516], [2.975, 1.172, 23.67], [9.203, 10.205, 18.026], [8.223, 4.672, 23.674], [4.341, 4.672, 22.202], [6.798, 4.79, 19.833], [8.226, 8.171, 23.677], [8.175, 9.922, 21.72], [8.48, 5.794, 13.262], [5.455, 2.921, 21.917], [2.926, 6.421, 21.719], [5.784, 8.173, 23.728], [1.537, 9.781, 17.914], [0.203, 9.919, 21.916], [6.891, 5.883, 17.553], [4.343, 1.17, 22.2], [6.929, 9.921, 23.306], [5.455, 6.422, 21.914], [3.898, 2.885, 18.0], [8.235, 5.451, 16.295], [1.329, 6.293, 19.107], [3.233, 5.209, 13.215], [3.892, 6.149, 17.816], [3.146, 6.427, 19.624], [9.502, 2.943, 18.1], [6.532, 9.163, 14.995], [2.42, 0.127, 16.434], [1.144, 3.687, 19.609], [6.03, 3.735, 14.74], [0.343, 4.924, 18.52], [8.802, 1.313, 15.078], [1.174, 7.698, 13.496], [1.322, 4.406, 17.106], [9.605, 5.131, 14.867], [7.851, 6.804, 15.03], [6.683, 8.862, 11.749], [7.693, 3.784, 15.494], [9.39, 4.743, 20.006], [3.723, 6.632, 16.052], [3.326, 8.792, 13.037], [6.804, 7.473, 12.991]]}, "structure_after_r2SCAN": {"cell_angstrom": [10.5, 10.5, 29.0], "elements": "Si O Si O Si O Si Si O O O Si O Si O O O Si O O O O Si O Si O O O O Si O O O O O O Si Si Si Si Si O O O O O Si O O O O O O O O O Si O O O Si Si O O O Si O Si O O Si Si O O Hf Hf O O Hf O Hf O O O O Hf Hf O Hf O Hf O O Hf O O O O O Hf O Hf O O O O Hf O O O O Hf O O Hf O O Hf Hf O O Hf O Hf Hf O Hf O O O Hf O O O Hf O O O O O O Hf Hf O O Ga O Ga O Ga O O W O Ga W O O O O O Ga O O Ga O O", "tags": "01010000111111011111110110011001001011101000011110000010000101001101001012122112212112211222111221112121111122121111221112221212122122122212122211111111111111111111111", "positions_angstrom": [[3.743, 9.258, 7.366], [5.439, 4.51, 10.219], [0.996, 9.025, 6.524], [4.826, 2.303, 11.209], [5.669, 6.847, 7.532], [3.729, 0.395, 7.58], [1.188, 6.043, 6.205], [9.689, 3.949, 5.974], [7.862, 8.253, 10.542], [4.909, 9.725, 10.943], [9.382, 3.239, 13.034], [8.734, 1.208, 9.403], [1.065, 7.618, 10.416], [1.493, 3.97, 10.837], [6.398, 7.084, 8.957], [1.716, 5.032, 12.0], [5.82, 1.761, 13.589], [2.108, 8.492, 13.852], [0.29, 4.521, 9.932], [9.055, -0.148, 10.197], [4.5, 5.856, 12.163], [3.792, 3.274, 13.47], [3.985, 4.706, 6.326], [7.573, 10.18, 12.445], [4.434, 1.96, 12.717], [5.349, 4.508, 5.401], [6.988, 3.467, 7.234], [8.919, 2.382, 10.538], [3.416, 0.737, 12.585], [10.188, 5.199, 8.639], [9.614, 4.097, 7.601], [9.902, 0.779, 12.458], [8.946, 6.193, 8.924], [3.477, 3.138, 6.565], [2.643, 8.274, 15.4], [4.702, 2.614, 8.647], [5.862, 5.232, 11.604], [0.284, 7.423, 11.863], [4.416, 3.302, 10.024], [4.295, 1.884, 7.262], [9.928, 2.257, 11.838], [2.595, 9.152, 6.217], [4.532, 5.652, 7.577], [8.241, 4.316, 5.268], [0.747, 9.041, 8.135], [2.862, 3.705, 10.034], [6.474, 7.623, 14.342], [9.737, 6.211, 11.956], [9.963, 8.777, 12.185], [8.18, 1.117, 6.23], [0.695, 7.567, 5.858], [9.844, 1.242, 8.24], [0.072, 10.287, 6.036], [0.232, 5.026, 5.388], [2.181, 9.926, 10.593], [2.716, 5.594, 5.801], [6.854, 4.629, 6.083], [5.634, 1.477, 6.45], [7.288, 1.22, 8.641], [6.552, 4.392, 12.861], [9.772, 1.103, 6.588], [9.093, 10.047, 11.785], [5.046, 8.304, 7.029], [3.22, 8.6, 8.759], [7.325, 5.813, 11.098], [7.736, 6.828, 9.84], [6.85, 6.189, 6.593], [1.743, 8.789, 9.462], [0.929, 5.877, 7.816], [10.278, 2.436, 5.79], [3.466, 9.906, 11.63], [7.044, 1.832, 7.145], [5.209, 7.1, 15.157], [2.474, 2.661, 21.243], [5.009, 1.042, 17.59], [1.225, 6.153, 22.83], [5.328, 4.408, 23.253], [1.27, 2.92, 14.366], [9.947, 2.964, 15.201], [0.079, 4.404, 23.256], [1.226, 2.656, 22.829], [3.634, 0.905, 19.566], [7.724, 2.655, 21.244], [6.255, 0.437, 18.95], [0.949, 2.553, 11.395], [9.137, 7.904, 21.725], [6.476, 2.656, 22.83], [6.141, 2.71, 17.838], [2.392, 2.565, 19.224], [0.081, 7.904, 23.25], [3.888, 7.908, 21.725], [5.003, 9.657, 21.44], [3.1, 1.168, 15.378], [2.754, 3.373, 15.514], [3.595, 4.453, 19.543], [0.081, 0.906, 23.252], [7.722, 6.159, 21.243], [8.852, 1.02, 19.568], [0.702, 1.168, 16.198], [7.216, 0.353, 14.548], [2.522, 4.409, 23.202], [7.575, 6.271, 19.077], [-0.249, 6.152, 21.44], [6.377, 7.826, 18.985], [1.29, 9.866, 14.283], [9.097, 5.826, 17.5], [7.536, 9.402, 19.136], [3.208, 7.958, 19.525], [-0.247, 2.656, 21.439], [2.472, 9.655, 21.242], [2.797, 5.381, 14.828], [9.138, 4.404, 21.726], [1.108, 1.006, 19.078], [4.835, 3.907, 15.775], [9.911, 0.718, 17.843], [8.886, 7.826, 19.651], [7.773, 0.909, 23.201], [1.224, 9.654, 22.827], [5.14, 4.482, 17.842], [5.925, 0.703, 15.96], [3.416, 10.107, 17.332], [9.138, 0.906, 21.726], [5.33, 0.906, 23.255], [6.474, 6.157, 22.828], [7.686, 2.778, 19.109], [2.523, 7.906, 23.2], [2.375, 9.777, 19.065], [2.522, 0.908, 23.195], [8.629, 9.83, 17.543], [7.77, 4.407, 23.198], [3.888, 4.407, 21.726], [6.419, 4.546, 19.47], [7.773, 7.906, 23.202], [7.722, 9.658, 21.244], [8.595, 5.142, 13.13], [5.002, 2.656, 21.441], [2.473, 6.156, 21.243], [5.331, 7.909, 23.252], [1.022, 9.59, 17.485], [-0.251, 9.655, 21.44], [6.632, 5.676, 17.213], [3.89, 0.906, 21.724], [6.476, 9.656, 22.831], [5.002, 6.158, 21.438], [3.438, 2.711, 17.502], [8.015, 5.397, 15.988], [1.03, 6.14, 18.495], [3.144, 5.1, 13.046], [3.636, 5.931, 17.47], [2.778, 6.19, 19.195], [9.205, 2.732, 17.555], [7.214, 8.95, 14.992], [1.976, -0.106, 15.948], [0.83, 3.778, 19.408], [6.01, 3.479, 14.459], [-0.006, 4.724, 18.141], [8.85, 1.219, 15.098], [1.233, 7.329, 13.206], [0.842, 3.968, 16.693], [9.682, 5.009, 14.871], [7.674, 6.456, 14.466], [6.438, 8.948, 11.508], [7.658, 3.713, 15.213], [8.967, 4.434, 19.534], [3.623, 6.73, 15.83], [3.266, 8.75, 12.773], [6.203, 7.684, 12.75]]}, "run_times": ["melt and quench of 2 cells with the learned potential PET-MAD, 64 runs (167 atoms): 2,090 to 6,713 s each on 4 vCPUs (AMD EPYC, Intel Xeon).", "r²SCAN relaxation, 127 runs (167 atoms): 114 to 1,337 s each on 16 vCPUs (AMD EPYC, Intel Xeon).", "HSE06 single point, 4 runs (167 atoms): 432 to 1,443 s each on 16 vCPUs (AMD EPYC, Intel Xeon)."]}